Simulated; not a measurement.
{"formula": "CsNiPaSe3", "space_group": "P2_1/m", "property": "magnetic ground state among collinear orders", "method": {"name": "r²SCAN+rVV10", "program": "dft", "known_error": "On compounds of Ce, Yb and the actinides in our tests, it told rightly whether a magnet has a net moment or is an antiferromagnet in 29 of 41, and gave moments to 30 of 43 that have no magnetic order. Its competing phases and elements may have used any of our builds. Put on one zero, their energies agreed within 0.13 meV per atom in nine of ten, but about one magnetic run in fifty ended in another state."}, "notes": ["The moments are spins alone, and a site's is that within a sphere whose radius is about 0.4 of its atom's shortest bond.", "A label such as Se3 counts that element's sites, in the structure's order.", "The values with spin–orbit coupling rest on a further run, with no atom moved and the spins started along c. All the others leave it out.", "The polarisation is averaged over about 0.1 eV.", "Moments that are too large can reverse the polarisation's sign, as they do in iron.", "Few compounds of Pa have been made, so a missing competing phase is likelier than usual.", "A partly filled 5f shell has several states in r²SCAN, and a calculation can end in one that is up to 0.1 eV per atom above the lowest, with another gap and another ranking of the magnetic orders.", "The moments on protactinium are the spins alone, without the orbital moment, which opposes the spin and is usually as large or larger. The real moments on protactinium, and their order, may be quite different, or they may vanish.", "In our tests, without rVV10, r²SCAN made most magnetic metals' net moments too large, a few by over half. A weak moment can be several times too large, and even a large one may not be real.", "Without a U, r²SCAN+rVV10 can turn an insulating sulfide or selenide with moments into a metal, as r²SCAN did GaV₄S₈ in our tests, though most such metals had no gap in HSE06 either."], "caution": "Some of these results are doubtful; see the notes after them.", "values": {"magnetic_order": "ferrimagnetic", "kind_of_order_is_decided_in_this_method": false, "net_moment_μB_per_formula_unit": 0.05, "magnetisation_T": 0.003, "site_moments_μB": {"Ni": -0.31, "Pa": 0.31, "Se3": -0.04}, "spin_polarisation_at_fermi_level_percent": 65, "with_spin_orbit": {"sizes_of_spin_moments_μB": {"Ni": 0.11, "Pa": 0.19}, "net_spin_moment_μB_per_formula_unit": 0.11}, "without_it_on_the_same_k_points": {"sizes_of_spin_moments_μB": {"Ni": 0.2, "Pa": 0.29}, "net_spin_moment_μB_per_formula_unit": 0.14}, "list_of_orders": [{"order": "the ground state's order (spins opposed in all of the Ni–Pa pairs at 2.97 Å, none of the Ni–Ni pairs at 3.08 Å, none of the Pa–Pa pairs at 4.38 Å and all of the Ni–Pa pairs at 7.89 Å)", "energy_meV_per_magnetic_atom": 0}, {"order": "spins opposed in all of the Ni–Pa pairs at 2.97 Å, none of the Ni–Ni pairs at 3.08 Å, none of the Pa–Pa pairs at 4.38 Å and none of the Ni–Pa pairs at 7.89 Å", "energy_meV_per_magnetic_atom": 0.1}, {"order": "spins opposed in all of the Ni–Pa pairs at 2.97 Å, none of the Ni–Ni pairs at 3.08 Å, all of the Pa–Pa pairs at 4.38 Å and all of the Ni–Pa pairs at 7.89 Å", "energy_meV_per_magnetic_atom": 1.9}]}, "structure": {"cell": {"a": 9.622, "b": 4.01, "c": 9.925, "beta": 114.61}, "sites": [["Cs", "2e", 0.2255, 0.25, 0.2619], ["Ni", "2e", 0.0984, 0.25, 0.6194], ["Pa", "2e", 0.6977, 0.25, 0.1702], ["Se", "2e", 0.1152, 0.25, 0.865], ["Se", "2e", 0.5269, 0.25, 0.8491], ["Se", "2e", 0.8227, 0.25, 0.4692]], "relaxed_in": "r²SCAN+rVV10", "starting_structure": "a calculated one from the Alexandria database"}, "ground_state": {"method": "r²SCAN+rVV10", "program": "dft", "energy_above_hull_meV_per_atom": 63}, "notes_on_the_results": {"notes": ["Another order lies about as low in the rougher runs, and the net moment is small, so the kind of order isn't decided.", "By their coarse meshes of k-points, the list's energies can be several meV off.", "Spins are opposed in all of the Ni–Pa pairs at 2.97 Å and in none of the Ni–Ni pairs at 3.08 Å. DFT often gives a metal weak moments that the real one lacks, so this one's may not be real.", "This is the lowest state found from 27 collinear starts. The list's distances and energies, per Ni or Pa atom, are from rougher runs with fewer k-points, on the structure relaxed from parallel spins. Some spins of a parallel start turned over by themselves, so there is no relaxed parallel state to compare with. The list leaves out further states, from +2.0 up.", "It isn't a half-metal: the minority spin has a gap of 0.27 eV, but the bands that touch have opposite spins. r²SCAN puts the filled 5f levels of protactinium too high and the empty ones too low, which can close a gap, and then makes its magnetic order and spin polarisation unreliable.", "Spin–orbit coupling takes the ground state's density of states at the Fermi level from 0.32 to 0.45 per eV per atom."]}}